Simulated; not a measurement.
{"formula": "CaTi2Bi2O", "space_group": "P4/mmm", "property": "orbital make-up of the electronic states", "method": {"name": "r²SCAN, with Löwdin's projections of the states", "program": "our DFT code", "known_error": "In our tests on 61 crystals, our DFT code and VASP agreed within 0.05 eV on a centre and 1 point on a share nine times in ten, but another choice of orbitals often changes a share by 10 to 60% of itself, and typically moves a centre by 0.1 eV, or by 0.3 for an early metal's d and 0.7 for a metal's p."}, "notes": ["Our DFT code projects the states on free atoms' orbitals, made orthogonal by Löwdin's method, and our own script averages over energy, so counts and shares are approximate.", "A shell's centre is the mean energy of the middle 80% of its filled states, over all its element's atoms, and its marks are the means around their 10% and 90% points. Its count includes its share of the bonds, so a formally empty shell has one too.", "What a shell has below the lowest energy that is counted, as in the 2s bands of N, O and F, is left out, so its count can be short.", "Energies are from the Fermi level, and states are counted down to −12 eV, or −17 for Bi 6s. A shell may have gaps between its marks, so its centre is a mean and needn't be a level. Weight in a distant band can pull a mark far out, and the centre too.", "Densities of states are of both spins, and are converged to about 5%, except beside narrow peaks and in dips. Those at the Fermi level are averaged over about 0.1 eV, so beside a steep edge they take in its tail.", "The rest of the states lies in shells that aren't named, such as most elements' outer s, or in no orbital, as between the atoms. Most metals' empty p shells aren't projected on, so their neighbours' counts and shares take in part of that weight.", "The empty d shell of Ca is projected on for the shares, and not for the counts.", "The d shell of Ca is wide enough to take in part of the neighbours' states, so its weight at the Fermi level can be too high.", "These states are calculated without spin–orbit coupling, which would split Bi 6p.", "The remaining notes are on the crystal's structure and ground state.", "r²SCAN can give a metal moments that are too large, or that the real one lacks, and can choose the wrong order."], "caution": "The crystal's structure or ground state is in some doubt; see the notes after the results.", "structure": {"cell": {"a": 4.056, "c": 8.138}, "sites": [["Ca", "1a", 0, 0, 0], ["Ti", "2e", 0, 0.5, 0.5], ["Bi", "2h", 0.5, 0.5, 0.233], ["O", "1b", 0, 0, 0.5]], "relaxed_in": "r²SCAN", "starting_structure": "a calculated one, made by putting other elements into a structure from the Materials Project or the Crystallography Open Database and relaxing it with the learned potential PET-OMat"}, "values": {"filled_shells": {"Ti 3d": {"electrons_per_atom": 2.7, "centre_eV": -2.24, "lower_mark_eV": -6.7, "upper_mark_eV": -0.3}, "Bi 6s": {"electrons_per_atom": 1.8, "centre_eV": -11.16, "lower_mark_eV": -11.7, "upper_mark_eV": -8.3}, "Bi 6p": {"electrons_per_atom": 4.1, "centre_eV": -2.65, "lower_mark_eV": -4.4, "upper_mark_eV": -0.9}, "O 2p": {"electrons_per_atom": 4.9, "centre_eV": -6.32, "lower_mark_eV": -7.5, "upper_mark_eV": -4.9}}, "states_at_the_fermi_level_per_eV_per_atom": 0.24, "mean_states_per_eV_per_atom_in_ranges_from_the_fermi_level": {"−1.5 to 0 eV": 0.48, "−0.3 to 0 eV": 0.38, "0 to 0.3 eV": 0.23, "0 to 1.5 eV": 0.8}, "shares_at_the_fermi_level_percent": {"Ti 3d": 53, "Bi 6p": 33, "Ca 3d": 6, "O 2p": 2, "Bi 6s": 1, "the rest": 5}, "states_at_the_fermi_level_per_eV_per_atom_of_its_element": {"Ca 3d": 0.091, "Ti 3d": 0.39, "Bi 6s": 0.008, "Bi 6p": 0.24, "O 2p": 0.026}}, "ground_state": {"method": "r²SCAN", "program": "our DFT code", "energy_above_hull_meV_per_atom": 54, "magnetic_order": "antiferromagnetic"}, "notes_on_the_results": {"notes": ["Within 1.5 eV of the Fermi level the density of states, per eV and atom and averaged over about 0.1 eV, is highest (1.38) at the upper end of that range. Within 1.5 eV of the Fermi level it is lowest (0.20) at +0.10 eV.", "The remaining notes are on the crystal's structure and ground state.", "In its magnetic order, a distortion strains the crystal by up to 1.1% and shifts atoms by up to 0.05 Å, which is averaged out in the structure that is given."]}, "run_times": {"this_property": ["Our DFT code, r²SCAN single point with density of states, 2 runs (12 atoms, 225 k-points, 1,024-point k-mesh for the density of states, spin-polarised): 75 to 91 s each on 16 vCPUs (AMD EPYC).", "Of these, the runs added for the analysis of the shells (methods run: r²SCAN) used 24 vCPU-minutes.", "Of these, the runs added for the analysis of the Fermi level (methods run: r²SCAN) used 20 vCPU-minutes.", "A calculation may also rest on runs that weren't added for it."]}}